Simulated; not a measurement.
{"formula": "Hf6MnPt2", "space_group": "Amm2", "property": "electric field gradients and quadrupole couplings", "method": {"name": "r²SCAN", "program": "dft", "known_error": "These runs use the DFT code's usual PAW data, as the ground state did."}, "notes": ["The gradients are for atoms at rest. Vzz is the tensor's principal value of largest size. A coupling is the size of eQVzz/h, for the isotope's tabulated quadrupole moment Q (Stone, IAEA, INDC(NDS)-0833, 2021). A site's number counts its element's sites in the structure's order.", "Spin–orbit coupling is left out, which can move the gradients at and beside Hf and Pt. In our tests it moved some heavy elements' by next to nothing, and Bi's in Bi₂Se₃ by over half.", "We haven't compared a gradient at Pt with measurement, so the known error doesn't cover it.", "The gradients are those of the magnetic state, whose order, uneven filling of the orbitals or slight distortion can give a site a gradient or an asymmetry that the structure's symmetry forbids. Where it makes a site's atoms differ, the largest is given. An NQR line leaves out the hyperfine field of that order, which would split it."], "caution": "Some of these results are doubtful; see the notes after them.", "values": {"sites": {"Hf1": {"Vzz_1e21_V_per_m2": -3.51, "asymmetry": 0.48, "isotope": "177Hf", "quadrupole_coupling_size_MHz": 286, "highest_NQR_line_MHz": 59.8}, "Hf2": {"Vzz_1e21_V_per_m2": 4.94, "asymmetry": 0.65, "isotope": "177Hf", "quadrupole_coupling_size_MHz": 403, "highest_NQR_line_MHz": 82.5}, "Hf3": {"Vzz_1e21_V_per_m2": -12.2, "asymmetry": 0.72, "isotope": "177Hf", "quadrupole_coupling_size_MHz": 997, "highest_NQR_line_MHz": 202}, "Hf4": {"Vzz_1e21_V_per_m2": 7.64, "asymmetry": 0.29, "isotope": "177Hf", "quadrupole_coupling_size_MHz": 622, "highest_NQR_line_MHz": 132}, "Mn": {"Vzz_1e21_V_per_m2": 3.92, "asymmetry": 0.66, "isotope": "55Mn", "quadrupole_coupling_size_MHz": 31.2, "highest_NQR_line_MHz": 8.75}, "Pt": {"Vzz_1e21_V_per_m2": -28.9, "asymmetry": 0.91, "Vzz_axis": "at 78° to its shortest bond (to Hf)"}}}, "structure": {"cell": {"a": 3.399, "b": 13.745, "c": 7.383}, "sites": [["Hf", "2a", 0, 0, 0], ["Hf", "2b", 0.5, 0, 0.3604], ["Hf", "4d", 0, 0.1927, 0.3613], ["Hf", "4e", 0.5, 0.1294, 0.7031], ["Mn", "2a", 0, 0, 0.6247], ["Pt", "4e", 0.5, 0.1622, 0.0709]], "relaxed_in": "r²SCAN", "starting_structure": "a calculated one from the Alexandria database"}, "ground_state": {"method": "r²SCAN", "program": "dft", "energy_above_hull_meV_per_atom": 122, "magnetic_order": "ferrimagnetic", "kind_of_order_is_decided_in_this_method": false}, "notes_on_the_results": {"notes": ["By Löwdin's projections in the DFT code, Pt's d orbitals hold 8.86 electrons, and dxy + dx²−y² − (dxz + dyz)/2 − dz² is +0.03, with z along the axis of Vzz. These counts move charge from anions to cations, so they compare only between sites with like neighbours, and to about 0.03 electron. A positive imbalance makes Vzz more positive, but uneven p orbitals, which aren't counted, often outweigh it.", "The gradient at Pt is what is left of large parts that cancel.", "At Hf1, Hf2, Hf3, Hf4 and Mn, a coarser mesh of k-points may change the gradient by up to a quarter, or by 0.04 × 10²¹ V/m² where it is small.", "Where the asymmetry is near 1, Vzz's sign and axis say little.", "The remaining notes are on the crystal's structure and ground state.", "The magnetic order is undecided, since the lowest states are too close to rank with confidence. DFT often gives a metal weak moments that the real one lacks, so this one's may not be real."]}, "run_times": {"this_property": ["r²SCAN single point with electric field gradients (9 atoms, 2,304 k-points, spin-polarised): 14 min on 16 vCPUs (Intel Xeon).", "r²SCAN single point with electric field gradients on a coarser k-mesh as a check (9 atoms, 1,200 k-points, spin-polarised): 3.0 min on 16 vCPUs (Intel Xeon).", "r²SCAN single point (9 atoms, 576 k-points, spin-polarised): 2.1 min on 16 vCPUs (AMD EPYC).", "Together these used 5.2 vCPU-hours."]}}